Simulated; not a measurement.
{"formula": "AuAlSe2", "space_group": "C2", "property": "spin–orbit splittings at the band edges", "method": {"name": "r²SCAN with spin–orbit coupling", "program": "dft", "known_error": "In our tests on 11 semiconductors with no atom heavier than tellurium, r²SCAN's split-off energies were typically 5% under the measured ones (in Carrier and Wei, arXiv:cond-mat/0403409), while its gaps are usually too narrow, and its spin splittings have had only one test against measurement (Sakano et al., arXiv:1205.3005)."}, "notes": ["The bands, and so the gap, were made self-consistent with spin–orbit coupling, with no atom moved.", "Coordinates of k are in the reciprocal axes of the conventional cell.", "The remaining notes are on the crystal's structure and ground state.", "The gap in r²SCAN+rVV10 is typically 20 to 30% too narrow, by our tests."], "caution": "The crystal's structure or ground state is in some doubt; see the notes after the results.", "values": {"r²SCAN_gap_without_the_coupling_eV": 2.12, "r²SCAN_gap_with_the_coupling_eV": 2.0, "valence_top_at": "near k = (0.25, 0, 0.21)", "conduction_bottom_at": "near k = (0.15, 0, 0.44)", "valence_spin_splitting_meV": 64, "conduction_spin_splitting_meV": 110}, "structure": {"cell": {"a": 14.984, "b": 3.93, "c": 6.578, "beta": 91.13}, "sites": [["Au", "4c", 0.1166, 0, 0.022], ["Al", "4c", 0.0939, 0.2883, 0.6459], ["Se", "4c", 0.0614, 0.3864, 0.2815], ["Se", "4c", 0.1857, 0.7887, 0.7143]], "relaxed_in": "r²SCAN+rVV10", "starting_structure": "a calculated one from the Alexandria database"}, "ground_state": {"method": "r²SCAN+rVV10", "program": "dft", "energy_above_hull_meV_per_atom": 75, "magnetic_order": "none"}, "notes_on_the_results": {"notes": ["Without the coupling, neither edge is a threefold level that lies clear of the other bands, so no split-off energy is given.", "Spins at the valence edge: the band's two branches lie 64 meV apart, with their spins roughly along [1 0 −3]. The edge is a valley away from the k-points at which time reversal makes them meet, so it has no linear coefficient. Of such points the band comes nearest to the edge at Γ, 34 meV lower, near which its branches part by 2αk, with α of 0.14 eV Å roughly along [1 0 3], 0.07 along [0 1 0], and under 0.05 at right angles to both.", "Spins at the conduction edge: the band's two branches lie 109 meV apart. The edge lies 0.081 Å⁻¹ from the zone-boundary point k = (0, 0, 0.5), where time reversal makes them meet, and 65 meV lower than the band there. The mean of the two branches is lower at the edge too, and without the coupling the edge already lies 0.08 Å⁻¹ from that point. So it has been moved by something besides the splitting, and no linear coefficient describes it. Close to that point the band's branches part by 2αk, with α of 1.59 eV Å roughly along [1 0 −2] and next to nothing across it, which doesn't count as the edge's.", "The remaining notes are on the crystal's structure and ground state.", "The crystal's relaxation began in space group P1 with 8 atoms in the primitive cell, and ended within 0.03 Å of the higher symmetry of space group C2.", "Another structure of this formula, one built by analogy with a form of AuAlTe₂, in space group Ibam, lies 74 meV per atom below the crystal."]}, "run_times": {"this_property": ["r²SCAN single point, 2 runs (8 atoms): 16 s (54 k-points) and 38 s (192 k-points) on 4 vCPUs (Intel Xeon).", "r²SCAN single point with band energies (8 atoms, 54 k-points, bands at 175 k-points): 10 s on 16 vCPUs (Intel Xeon).", "r²SCAN single point with band energies, 2 runs (8 atoms, 54 k-points): 33 s (bands at 29 k-points) and 36 s (bands at 45 k-points) on 4 vCPUs (Intel Xeon).", "r²SCAN+SOC single point with band energies (8 atoms, 54 k-points, with a search for the band edges over many further k-points): 53 s on 16 vCPUs (Intel Xeon).", "Together these used 25 vCPU-minutes."]}}